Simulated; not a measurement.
{"formula": "Ca3Cr2Si4O14", "space_group": "C2/c", "property": "electric field gradients and quadrupole couplings", "method": {"name": "r²SCAN+U (U = 1 eV on Cr)", "program": "dft", "known_error": "In our tests on 74 crystals, none a known magnet or with a U, 83 quadrupole couplings lay typically 10% from the measured ones, but small ones can be far off, and in four salts with nearly degenerate d orbitals Fe's Mössbauer splittings were mostly 1.6 to 3 times too large."}, "notes": ["The gradients are for atoms at rest. Vzz is the tensor's principal value of largest size. A coupling is the size of eQVzz/h, for the isotope's tabulated quadrupole moment Q (Stone, IAEA, INDC(NDS)-0833, 2021). A site's number counts its element's sites in the structure's order.", "The gradients are those of the magnetic state, whose order, uneven filling of the orbitals or slight distortion can give a site a gradient or an asymmetry that the structure's symmetry forbids. Where it makes a site's atoms differ, the largest is given. An NQR line leaves out the hyperfine field of that order, which would split it.", "The remaining notes are on the crystal's structure and ground state.", "In our tests on oxides, the gap in r²SCAN with a U missed measured ones by 0.5 eV on average, and was about as often too wide as too narrow.", "r²SCAN+U can choose the wrong magnetic order, or give one to a crystal that really has none."], "caution": "Some of these results are doubtful; see the notes after them.", "structure": {"cell": {"a": 16.971, "b": 7.579, "c": 10.002, "beta": 124.21}, "sites": [["Ca", "4e", 0, 0.3356, 0.25], ["Ca", "8f", 0.2015, 0.0309, 0.4628], ["Cr", "4a", 0, 0, 0], ["Cr", "4e", 0, 0.7953, 0.25], ["Si", "8f", 0.1278, 0.3357, 0.6526], ["Si", "8f", 0.1718, 0.2934, 0.149], ["O", "8f", 0.0574, 0.4064, 0.6984], ["O", "8f", 0.0718, 0.0285, 0.7285], ["O", "8f", 0.0856, 0.1959, 0.5049], ["O", "8f", 0.0915, 0.1732, -0.0003], ["O", "8f", 0.1638, 0.4989, 0.0882], ["O", "8f", 0.1805, 0.288, 0.3161], ["O", "8f", 0.2278, 0.2755, 0.8259]], "relaxed_in": "r²SCAN+U (U = 1 eV on Cr)", "starting_structure": "a calculated one from the Materials Project"}, "values": {"sites": {"Ca1": {"Vzz_1e21_V_per_m2": 2.21, "asymmetry": 0.23, "isotope": "43Ca", "quadrupole_coupling_size_MHz": 2.18, "highest_NQR_line_MHz": 0.466}, "Ca2": {"Vzz_1e21_V_per_m2": -4.85, "asymmetry": 0.69, "isotope": "43Ca", "quadrupole_coupling_size_MHz": 4.79, "highest_NQR_line_MHz": 0.975}, "Cr1": {"Vzz_1e21_V_per_m2": -11.3, "asymmetry": 0.11, "isotope": "53Cr", "quadrupole_coupling_size_MHz": 41.0, "highest_NQR_line_MHz": 20.6}, "Cr2": {"Vzz_1e21_V_per_m2": 8.94, "asymmetry": 0.14, "isotope": "53Cr", "quadrupole_coupling_size_MHz": 32.4, "highest_NQR_line_MHz": 16.3}, "Si1": {"Vzz_1e21_V_per_m2": -3.83, "asymmetry": 0.93}, "Si2": {"Vzz_1e21_V_per_m2": -3.38, "asymmetry": 0.52}, "O1": {"Vzz_1e21_V_per_m2": -4.8, "asymmetry": 0.8, "Vzz_axis": "at 87° to its shortest bond (to Si)", "isotope": "17O", "quadrupole_coupling_size_MHz": 2.97, "highest_NQR_line_MHz": 0.812}, "O2": {"Vzz_1e21_V_per_m2": -3.52, "asymmetry": 0.98, "isotope": "17O", "quadrupole_coupling_size_MHz": 2.18, "highest_NQR_line_MHz": 0.579}, "O3": {"Vzz_1e21_V_per_m2": 4.52, "asymmetry": 0.48, "Vzz_axis": "at 16° to its shortest bond (to Si)", "isotope": "17O", "quadrupole_coupling_size_MHz": 2.8, "highest_NQR_line_MHz": 0.806}, "O4": {"Vzz_1e21_V_per_m2": -5.42, "asymmetry": 0.96, "Vzz_axis": "at 86° to its shortest bond (to Si)", "isotope": "17O", "quadrupole_coupling_size_MHz": 3.36, "highest_NQR_line_MHz": 0.894}, "O5": {"Vzz_1e21_V_per_m2": 6.62, "asymmetry": 0.72, "Vzz_axis": "at 31° to its shortest bond (to Si)", "isotope": "17O", "quadrupole_coupling_size_MHz": 4.1, "highest_NQR_line_MHz": 1.14}, "O6": {"Vzz_1e21_V_per_m2": 4.53, "asymmetry": 0.41, "Vzz_axis": "towards a neighbouring Si", "isotope": "17O", "quadrupole_coupling_size_MHz": 2.8, "highest_NQR_line_MHz": 0.816}, "O7": {"Vzz_1e21_V_per_m2": 6.64, "asymmetry": 0.52, "Vzz_axis": "at 31° to its shortest bond (to Si)", "isotope": "17O", "quadrupole_coupling_size_MHz": 4.11, "highest_NQR_line_MHz": 1.18}}}, "ground_state": {"method": "r²SCAN+U", "program": "dft", "energy_above_hull_meV_per_atom": 57, "magnetic_order": "ferrimagnetic"}, "notes_on_the_results": {"notes": ["By Löwdin's projections, O4's p orbital along the axis of Vzz holds 1.80 electrons, and the two across it 1.67 each on average; O5's p orbital along the axis of Vzz holds 1.60 electrons, and the two across it 1.79 each on average; O7's p orbital along the axis of Vzz holds 1.60 electrons, and the two across it 1.79 each on average. These counts move charge from anions to cations, so they compare only between sites with like neighbours, and to about 0.03 electron. In our tests an imbalance of under 0.2 electron followed the gradient poorly.", "Where the asymmetry is near 1, Vzz's sign and axis say little.", "The remaining notes are on the crystal's structure and ground state.", "Its opposed Cr moments are equal, as in an antiferromagnet, and it counts as ferrimagnetic only because no symmetry relates their sites."]}, "run_times": {"this_property": ["r²SCAN+U single point with electric field gradients (46 atoms, 128 k-points, spin-polarised): 81 s on 16 vCPUs (AMD EPYC).", "r²SCAN+U single point (46 atoms, 128 k-points, spin-polarised): 3.7 min on 16 vCPUs (Intel Xeon).", "Together these used 80 vCPU-minutes."]}}